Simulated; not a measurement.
{"material": "amorphous Sn₆₅In₂₈Ga₇ oxide", "nominal_atomic_percent": {"Ga": 2.48, "In": 9.91, "O": 64.6, "Sn": 23.01}, "how_its_cells_were_made": "The learned potential PET-MAD-S 1.6 cooled 6 melts of about 100 atoms (starting temperature 3300 to 4000 K) at 73 to 240 K/ps, with its pressure corrected to DFT's, to 45% of their starting temperature, and then to 300 K in a few ps. VASP, in r²SCAN+rVV10 without spin, then relaxed each glass's atoms and volume at 0 K. Springs kept the hot anions from pairing. So fast a quench leaves more disorder than a real glass has, and the composition may really crystallise or unmix.", "cell": "Number 3 of 6. One cell's values scatter about the glass's.", "atoms_in_the_cell": {"Ga": 2, "In": 10, "O": 64, "Sn": 23}, "structure": {"method": "A learned potential's quench, last relaxed in r²SCAN+rVV10 by our DFT code.", "cubic_cell_side_angstrom": 10.885, "positions_angstrom": {"Ga": [[10.49, 1.11, 3.69], [0.64, 3.89, 0.35]], "In": [[2.16, 8.65, 10.38], [3.46, 6.62, 7.79], [10.48, 4.11, 6.02], [1.07, 2.55, 8.48], [1.88, 3.45, 3.33], [3.54, 6.38, 4.03], [8.08, 4.09, 10.56], [7.72, 9.98, 4.03], [3.75, 0.37, 8.72], [6.75, 9.82, 0.62]], "O": [[3.25, 4.4, 4.52], [7.44, 5.81, 7.1], [5.79, 7.21, 9.45], [2.49, 2.18, 1.83], [0.74, 10.27, 10.15], [2.69, 1.84, 5.08], [1.83, 7.28, 8.75], [5.96, 10.48, 9.73], [7.47, 6.04, 3.13], [10.76, 6.01, 6.99], [6.56, 3.83, 8.78], [6.75, 8.24, 4.95], [3.12, 10.04, 5.25], [5.14, 3.16, 0.34], [1.51, 3.78, 6.85], [9.96, 8.06, 8.58], [7.54, 8.52, 7.8], [10.62, 1.21, 1.79], [9.1, 5.57, 9.43], [3.37, 0.65, 10.8], [6.92, 5.64, 0.49], [2.92, 7.3, 1.0], [6.43, 0.77, 1.57], [0.91, 4.61, 9.57], [9.5, 10.64, 8.26], [1.01, 10.72, 3.9], [3.94, 0.22, 2.84], [8.45, 10.49, 5.9], [5.87, 10.72, 4.64], [4.69, 5.53, 2.36], [1.53, 7.72, 3.46], [1.84, 0.66, 7.72], [8.73, 10.59, 0.36], [8.26, 8.08, 10.57], [2.53, 6.82, 5.85], [4.21, 8.3, 3.75], [8.67, 0.85, 3.37], [9.86, 4.08, 1.07], [7.73, 2.51, 6.23], [9.36, 7.66, 5.34], [5.06, 2.65, 3.11], [4.46, 4.77, 7.38], [3.87, 5.5, 9.98], [3.65, 9.15, 9.1], [10.62, 1.18, 5.68], [8.81, 4.76, 4.92], [10.75, 3.03, 3.83], [5.91, 8.0, 1.28], [1.85, 9.73, 1.46], [6.07, 4.99, 4.98], [5.04, 10.45, 7.15], [3.5, 2.52, 8.45], [4.95, 7.74, 6.94], [8.32, 2.15, 10.52], [0.26, 7.54, 10.87], [1.49, 4.87, 1.72], [10.0, 2.86, 7.74], [0.9, 2.24, 10.47], [9.82, 6.53, 2.19], [0.45, 9.08, 6.22], [5.09, 2.52, 6.05], [0.4, 5.43, 4.28], [8.09, 9.0, 2.31], [7.86, 3.43, 2.45]], "Sn": [[8.49, 1.44, 1.44], [4.57, 1.27, 4.49], [9.57, 4.62, 3.03], [0.58, 7.12, 5.41], [4.96, 9.12, 5.5], [7.69, 6.85, 8.91], [4.51, 1.57, 1.35], [0.11, 6.32, 8.98], [9.79, 9.51, 10.03], [9.03, 1.27, 6.98], [6.17, 4.35, 3.03], [9.35, 9.04, 6.89], [7.9, 7.2, 1.54], [1.42, 0.72, 0.76], [0.95, 6.81, 1.73], [1.41, 0.03, 5.9], [7.66, 6.48, 5.17], [3.33, 3.43, 6.31], [4.68, 3.8, 9.43], [5.61, 9.02, 8.47], [6.51, 3.96, 6.74], [2.64, 9.57, 3.25], [4.82, 6.52, 0.54]]}}, "density": {"method": "The volume that VASP's r²SCAN+rVV10 gave after the learned potential's quench.", "known_error": "It was 4% from the measured density (root mean square) in 45 oxide glasses and dense films.", "g_per_cm3": 6.49}, "thermal_conductivity": {"method": "Calculated by the harmonic theory of Allen and Feldman, in r²SCAN+rVV10 without spin, by our plane-wave PAW DFT code. That relaxed the cell's atoms again at its volume, to 0.003 eV/Å, and found its force constants by perturbation theory, at 500 eV and Γ. They were interpolated to 4×4×4 wavevectors, with the long-ranged forces of the Born charges. A mode's diffusivity sums its couplings to the others by the heat flux, and we gave that sum's delta function a Gaussian's standard deviation of 1.1 meV, which is four spacings of the lower half of the modes. The modes have Bose–Einstein statistics, and the structure is frozen at every temperature. Anharmonicity, the long free paths of sound waves, any electrons' heat and a film's interfaces are left out.", "known_error": "It usually reads low, and it failed its check on films. For about 55 bulk oxide glasses at room temperature, it gave a median 0.8 of the measured value, and 0.65 to 1.1 for eight in ten. About a quarter of those were measured as diffusivities, which we multiplied by our own heat capacities. For 19 oxide and nitride films the median was 0.8 too, but that range was 0.5 to 1.6, and it predicted the changes between one laboratory's films no better than assuming none. In–Zn and In–Ga–Zn oxides read 0.45 to 0.75, and no oxide of Hf or Zr could be checked. Other temperatures are nearly unchecked, and the cold values can be much lower still, as Si₃N₄'s was at 100 K.", "at_300_k_w_per_m_k": 0.781, "along_x_y_and_z_at_300_k_w_per_m_k": [0.76, 0.788, 0.794], "by_temperature_w_per_m_k": {"100 K": 0.436, "150 K": 0.574, "200 K": 0.668, "250 K": 0.734, "300 K": 0.781, "400 K": 0.838, "500 K": 0.869, "600 K": 0.887}}, "dielectric_response": {"method": "Perturbation theory in r²SCAN+rVV10 by our DFT code, on a shifted 2×2×2 mesh, with the ions' part from the harmonic modes at Γ. One soft mode can dominate that part in a cell.", "known_error": "These weren't themselves checked against measurements. In 356 oxide cells both constants were a median 2% above those of a method in VASP, whose static constant erred by about 25% against measured oxides. That one was 1.6 to 1.8 times too high for five of nine films with much La or Zr, and only 0.4 to 0.6 of the four highest measured constants, those of Nb₂O₅, SrTa₂O₆, LaLuO₃ and a bismuth borate.", "electronic_dielectric_constant": 4.27, "static_dielectric_constant": 16.3, "mean_born_charges_e": {"Ga": 2.96, "In": 3.33, "O": -2.08, "Sn": 4.1}}, "notes_on_the_results": {"remarks": ["1 of the 6 melts showed Bragg peaks at first, and ended amorphous only when cooled again, faster."]}, "run_times": ["r²SCAN+rVV10 relaxation, perturbation theory with a field and Allen–Feldman sums in our DFT code (99 atoms): 657 s on 16 vCPUs (AMD EPYC)."]}